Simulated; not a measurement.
{"formula": "Bi2SeS2", "space_group": "R-3m", "property": "dielectric response", "method": {"name": "r²SCAN perturbation theory for the field, and r²SCAN+rVV10 finite displacements for the vibrations, at 0 K", "program": "dft", "known_error": "In our tests of r²SCAN on salts of Pb or Bi, without spin–orbit coupling, the static permittivity was typically 17% from the measured one and up to 68% (12 crystals), and the electronic permittivity was typically 26% too low where it was over 10 (6 crystals)."}, "notes": ["The indices and the reflectance, at normal incidence, hold well below the gap and above the vibrations, and the polarisability is by Clausius and Mossotti's relation. A single permittivity is a mean over directions, and the single index and the reflectance follow from the mean electronic permittivity. The principal indices are listed lowest first, and the birefringence is their spread.", "Tensors have x along a and y in the plane of a and b, and a Born tensor is that of the atom at its site's listed position, with a row for each direction of the field.", "The listed frequencies are harmonic, at Γ and transverse, with each degenerate set given once. Stability away from Γ wasn't calculated.", "The remaining notes are on the crystal's structure and ground state.", "The ground state's two gaps alone don't show whether spin–orbit coupling has inverted the bands.", "Without spin–orbit coupling, the gap in r²SCAN+rVV10 of a compound of Pb, Bi or Po can be far wider than the real one, as it is in PbTe and Bi₂Te₃.", "With spin–orbit coupling a gap in r²SCAN+rVV10 is usually too narrow, unless the bands are inverted, so it needn't be nearer the real one than the gap without."], "caution": "Some of these results are doubtful; see the notes after them.", "structure": {"cell": {"a": 4.065, "c": 28.455}, "sites": [["Bi", "6c", 0, 0, 0.4027], ["Se", "3a", 0, 0, 0], ["S", "6c", 0, 0, 0.2147]], "relaxed_in": "r²SCAN+rVV10", "starting_structure": "a calculated one from the Alexandria database"}, "values": {"static_permittivity": 58.1, "electronic_permittivity": 12.9, "ionic_permittivity": 45.2, "refractive_index": 3.6, "principal_refractive_indices": [2.941, 3.885, 3.885], "birefringence": 0.943, "reflectance_below_the_gap": 0.319, "electronic_polarisability_Å3_per_formula_unit": 25.9, "static_permittivity_tensor": [[81.7, 0, 0], [0, 81.7, 0], [0, 0, 11.0]], "electronic_permittivity_tensor": [[15.1, 0, 0], [0, 15.1, 0], [0, 0, 8.65]], "born_charges_e": [{"site": "Bi", "mean": 5.07, "tensor": [[6.42, 0, 0], [0, 6.42, 0], [0, 0, 2.38]]}, {"site": "Se", "mean": -3.73, "tensor": [[-4.23, 0, 0], [0, -4.23, 0], [0, 0, -2.72]]}, {"site": "S", "mean": -3.21, "tensor": [[-4.31, 0, 0], [0, -4.31, 0], [0, 0, -1.02]]}], "infrared_active_frequencies_cm-1": [81, 159, 186, 239], "permittivity_that_each_adds": [39.4, 0.62, 5.0, 0.17], "other_optical_frequencies_cm-1": [42, 83, 208, 260], "highest_polar_longitudinal_frequency_cm-1": 255}, "ground_state": {"method": "r²SCAN+rVV10", "program": "dft", "energy_above_hull_meV_per_atom": 42, "magnetic_order": "none"}, "notes_on_the_results": {"notes": ["The least direct gap is only 1.06 eV in r²SCAN+rVV10, whose gaps are usually too narrow, and spin–orbit coupling is left out, so the electronic permittivity and the figures that follow from it may be far off.", "Of the 45.2 that the ions add to the mean permittivity, 39.4 comes from the vibration at 81 cm⁻¹ (kinetic energy 67% Se and 23% Bi) and 5.00 from that at 186 cm⁻¹ (79% S and 19% Se). The polar vibrations' mean frequency, weighted by what each adds and taken over inverse squares, is 85 cm⁻¹.", "The lowest optical vibration's kinetic energy is 94% Bi, and the highest one's 87% S and 13% Bi.", "Spin–orbit coupling more than halves the gap in r²SCAN+rVV10, so these values, which leave it out, may be far off.", "The structure's symmetry forbids piezoelectricity."]}, "run_times": {"this_property": ["r²SCAN+rVV10 finite-difference Γ-point phonons with their ground state (5 atoms, 200 k-points): 19 s on 16 vCPUs (AMD EPYC).", "r²SCAN DFPT permittivity and Born charges with their ground state (5 atoms, 200 k-points, 675-point k-mesh for the density and further k-points of its own for the field's response): 2.4 min on 4 vCPUs (Intel Xeon Platinum 8259CL).", "Together these used 15 vCPU-minutes."]}}